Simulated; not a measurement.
{"formula": "PbBi2O4", "space_group": "C2/m", "property": "effective masses", "method": {"name": "r²SCAN+rVV10 without spin–orbit coupling or phonons, as the bare bands' conductivity masses, averaged over each edge's carriers at 300 K", "program": "The DFT code and BoltzTraP2 26.3.1", "known_error": "In our tests against HSE06 with spin–orbit coupling, r²SCAN's mean masses were 8% off for the electrons of 12 semiconductors and 13% off for the holes of nine, which were mostly too light."}, "notes": ["The layers lie in the bc plane.", "A carrier's mass is the harmonic mean over directions.", "The distance to the next band is the least at one k-point, among the states within 0.1 eV of the edge.", "Spin–orbit coupling on its heavy atoms can change the masses markedly.", "Coordinates of k are in the reciprocal axes of the conventional cell.", "The remaining notes are on the crystal's structure and ground state.", "Without spin–orbit coupling, a wide gap in r²SCAN+rVV10 of an oxide of Bi is typically within about 10% of the measured edge of absorption.", "With spin–orbit coupling a gap in r²SCAN+rVV10 is usually too narrow, so it needn't be nearer the real one than the gap without."], "structure": {"cell": {"a": 19.742, "b": 4.318, "c": 5.836, "beta": 90.83}, "sites": [["Pb", "4i", 0.2312, 0, 0.2657], ["Bi", "4i", 0.1055, 0, 0.7974], ["Bi", "4i", 0.4304, 0, 0.7347], ["O", "4i", 0.0828, 0, 0.158], ["O", "4i", 0.2077, 0, 0.8688], ["O", "4i", 0.3365, 0, 0.583], ["O", "4i", 0.4043, 0, 0.0879]], "relaxed_in": "r²SCAN+rVV10", "starting_structure": "a calculated one from the Open Quantum Materials Database"}, "values": {"electron_mass_mₑ": 0.83, "electron_masses_by_direction_mₑ": {"at 6° from the normal to the ab plane": 0.64, "at 6° from a": 0.72, "along b": 1.5}, "electron_mass_within_layers_mₑ": 0.9, "electron_density_of_states_mass_mₑ": 1.5, "effective_density_of_conduction_states_at_300_K_per_cm3": 4.5e+19, "conduction_bottom_at": "zone-boundary point k = (0.5, 0.5, −0.5)", "distance_to_the_next_conduction_band_eV": 0.32, "hole_mass_mₑ": 1.6, "hole_masses_by_direction_mₑ": {"along b": 0.78, "at 36° from [101]": 1.9, "at 21° from [10−1]": 7.7}, "hole_mass_within_layers_mₑ": 1.2, "hole_density_of_states_mass_mₑ": 2.7, "effective_density_of_valence_states_at_300_K_per_cm3": 1.1e+20, "valence_top_at": "near k = (0.97, 0.45, −0.49)", "distance_to_the_next_valence_band_eV": 0.01}, "ground_state": {"method": "r²SCAN+rVV10", "program": "dft", "energy_above_hull_meV_per_atom": 56, "magnetic_order": "none"}, "notes_on_the_results": {"notes": ["The remaining notes are on the crystal's structure and ground state.", "Another structure of this formula, one built by analogy with a form of PbAs₂O₄, in space group P2_1/c, lies 34 meV per atom below the crystal."]}, "run_times": {"this_property": ["r²SCAN+rVV10 single point with band energies, 5 runs (14 atoms, 48 k-points): from 9 s (bands at 69 k-points) to 34 s (bands at 320 k-points) on 16 vCPUs (Intel Xeon), summing to 99 s.", "r²SCAN+rVV10 single point with band energies (14 atoms, 48 k-points, bands at 1 k-point): 11 s on 4 vCPUs (Intel Xeon).", "BoltzTraP2, band interpolation and Boltzmann transport (14 atoms, 4 bands, 570 irreducible k-points): 9 s on 4 vCPUs (AMD EPYC).", "Together these used 28 vCPU-minutes."]}}